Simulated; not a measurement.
{"formula": "La2Pt4In3Sn", "space_group": "P-4m2", "property": "electric field gradients and quadrupole couplings", "method": {"name": "r²SCAN", "program": "dft", "known_error": "These runs use's own PAW data, which differ from the ground state's."}, "notes": ["The gradients are for atoms at rest. Vzz is the tensor's principal value of largest size. A coupling is the size of eQVzz/h, for the isotope's tabulated quadrupole moment Q (Stone, IAEA, INDC(NDS)-0833, 2021). A site's number counts its element's sites in the structure's order.", "Spin–orbit coupling is left out, which can move the gradients at and beside Pt, In and Sn. In our tests it moved some heavy elements' by next to nothing, and Bi's in Bi₂Se₃ by over half."], "caution": "Some of these results are doubtful; see the notes after them.", "structure": {"cell": {"a": 4.702, "c": 10.372}, "sites": [["La", "2g", 0, 0.5, 0.2376], ["Pt", "1a", 0, 0, 0], ["Pt", "1b", 0.5, 0.5, 0], ["Pt", "2g", 0, 0.5, 0.6263], ["In", "1c", 0.5, 0.5, 0.5], ["In", "2g", 0, 0.5, 0.8774], ["Sn", "1d", 0, 0, 0.5]], "relaxed_in": "r²SCAN", "starting_structure": "a guess, made by putting other elements into a known structure and scaling its cell"}, "values": {"sites": {"La": {"Vzz_1e21_V_per_m2": 2.24, "asymmetry": 0.3, "isotope": "139La", "quadrupole_coupling_size_MHz": 11.1, "highest_NQR_line_MHz": 2.37}, "Pt1": {"Vzz_1e21_V_per_m2": 11.6, "asymmetry": 0.0, "Vzz_axis": "along c"}, "Pt2": {"Vzz_1e21_V_per_m2": 11.3, "asymmetry": 0.0, "Vzz_axis": "along c"}, "Pt3": {"Vzz_1e21_V_per_m2": 6.22, "asymmetry": 0.81, "Vzz_axis": "at right angles to c"}, "In1": {"Vzz_1e21_V_per_m2": -2.85, "asymmetry": 0.0, "isotope": "115In", "quadrupole_coupling_size_MHz": 53.3, "highest_NQR_line_MHz": 8.88}, "In2": {"Vzz_1e21_V_per_m2": -4.79, "asymmetry": 0.07, "isotope": "115In", "quadrupole_coupling_size_MHz": 89.3, "highest_NQR_line_MHz": 14.9}, "Sn": {"Vzz_1e21_V_per_m2": -4.19, "asymmetry": 0.0}}}, "ground_state": {"method": "r²SCAN", "program": "dft", "energy_above_hull_meV_per_atom": 51, "magnetic_order": "none"}, "notes_on_the_results": {"notes": ["By Löwdin's projections in the DFT code, Pt1's d orbitals hold 9.13 electrons, and dxy + dx²−y² − (dxz + dyz)/2 − dz² is −0.01, with z along the axis of Vzz; Pt2's d orbitals hold 9.13 electrons, and dxy + dx²−y² − (dxz + dyz)/2 − dz² is 0.00, with z along the axis of Vzz; Pt3's d orbitals hold 9.09 electrons, and dxy + dx²−y² − (dxz + dyz)/2 − dz² is +0.01, with z along the axis of Vzz. These counts move charge from anions to cations, so they compare only between sites with like neighbours, and to about 0.03 electron. A positive imbalance makes Vzz more positive, but uneven p orbitals, which aren't counted, often outweigh it.", "The gradient at Pt1, Pt2 and Pt3 is what is left of large parts that cancel.", "At La, In1, In2 and Sn, a coarser mesh of k-points may change the gradient by up to a quarter, or by 0.04 × 10²¹ V/m² where it is small.", "We haven't compared a gradient at Pt1, Pt2 and Pt3 with measurement, so the known error doesn't cover it.", "Where the asymmetry is near 1, Vzz's sign and axis say little."]}, "run_times": {"this_property": ["r²SCAN single point with electric field gradients (10 atoms, 1,690 k-points): 2.8 min on 4 vCPUs (Intel Xeon).", "r²SCAN single point with electric field gradients on a coarser k-mesh as a check (10 atoms, 784 k-points): 2.3 min on 4 vCPUs (Intel Xeon).", "r²SCAN single point (10 atoms, 384 k-points): 41 s on 4 vCPUs (AMD EPYC).", "Together these used 23 vCPU-minutes."]}}